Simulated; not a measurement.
{"material": "Ti₃AlC₂ on diamond(110)", "family": "contacts to diamond", "design": {"semiconductor": "diamond", "face": "(110)", "contact": "Ti3AlC2", "termination": null}, "name": "Ti₃AlC₂ on diamond(110)", "semiconductor": "diamond", "semiconductor_face": "(110)", "contact": "Ti3AlC2", "contact_structure": "MAX phase", "contact_space_group": "P6_3/mmc", "spin": "none, so any magnetic order is left out", "terminating_element": null, "segregated_element": null, "method": "Periodic cells of alternating semiconductor and contact, each with two interfaces and its own orientation of the contact, which takes the strain. The learned potential PET-MAD chose each cell's endings and arrangement. Our DFT code then relaxed all but the semiconductor's middle in r²SCAN (PAW, 480 eV). A barrier joins r²SCAN's Fermi level to the bulk's HSE06 band edges through the electrostatic potential in that middle, with spin–orbit coupling in the valence edge. It and the interface energy are means of the cell's two interfaces. The interface energy is against the bulk semiconductor and the strained contact, whose strain energy is the learned potential's, at the chemical potentials given, which are in the middle of any range that is left free, and against the pure element for any added atoms. That with no reservoir has each cell at the potentials that favour it least, of those that the two crystals allow. A relaxation has settled once its forces are under 0.12 eV/Å and the next step promises under 0.03 eV, or once they are under 0.35 eV/Å and two steps have gained under 0.03 eV.", "check_against_measurements": {"summary": "This method failed its comparison with measurements on such contacts. Against published hole barriers of 38 contacts on bare or terminated diamond, it was 0.62 eV off (root mean square), and 0.31 eV too high on average. The difference between two contacts or terminations was 0.66 eV off, which ties with the 0.67 eV of predicting none. Compounds and interface energies are unchecked. That comparison came before terminated faces were made to keep their order, and a rerun of most of those cases was no better. The calculated gap is 5.30 eV, against a measured 5.47 (as quoted by Baumann and Nemanich, Journal of Applied Physics 83, 2072, 1998). So these values are this method's, and aren't known to be a real contact's.", "properties": {}}, "notes": ["with one cell, the barrier is that of the arrangement found, and another search could give a different one", "every interface is clean and at 0 K; the search lets the outer 3 to 4 Å of each crystal mix, which for a reactive metal can take up most or all of the contact, as that may be only 11 Å thick", "the search is short and can miss the lowest arrangement, and the barriers have no image lowering or band bending", "the k-mesh is shifted to leave out the zone's centre, so states at a band's very edge aren't sampled; a negative barrier means that the Fermi level lies in the band, and its size is rough", "VASP supplied the band edges' small steps from the k-mesh to the true extrema, and the spin–orbit shift"], "electron_barrier_eV": 4.5, "hole_barrier_eV": 0.8, "hse06_band_gap_eV": 5.3, "interface_energy_J_per_m2": 0.26, "interface_energy_with_no_reservoir_J_per_m2": 3.17, "values_are": "means over the cells", "cells_without_a_result": 0, "barrier_standard_error_eV": 0.14, "barrier_standard_error_is": "from the 0.14 eV by which such a contact's cells usually scatter", "chemical_potentials_against_the_elements_eV": {"C": 0.0, "Ti": -0.93, "Al": -2.79}, "cells": [{"contact_face": "(0001)", "contact_strains_percent": [-0.6, -5.3], "area_angstrom2": 53.8, "formula": "C184Al7Ti42", "electron_barrier_eV": 4.5, "hole_barrier_eV": 0.8, "interface_energy_J_per_m2": 0.26, "k_mesh": [6, 4, 1], "largest_force_eV_per_angstrom": 0.27, "relaxation_settled": true, "thickest_mixed_layer_angstrom": 0.0, "contact_atoms": 77, "contact_atoms_over_3.6_angstrom_from_the_semiconductors": 49, "structure_from_the_learned_potential": {"lattice_angstrom": [[-5.035, 0.0, 0.0], [-2.518, -10.682, 0.0], [-1.273, -0.029, 33.164]], "species": ["Ti", "Ti", "Ti", "Ti", "Ti", "Ti", "Ti", "C", "C", "C", "C", "C", "C", "C", "Ti", "Ti", "Ti", "Ti", "Ti", "Ti", "Ti", "C", "C", "C", "C", "C", "C", "C", "C", "C", "C", "C", "C", "C", "C", "C", "C", "C", "C", "C", "C", "C", "C", "C", "C", "C", "C", "C", "C", "C", "C", "C", "C", "C", "C", "C", "C", "C", "C", "C", "C", "C", "C", "C", "C", "C", "C", "C", "C", "C", "C", "C", "C", "C", "C", "C", "C", "C", "C", "C", "C", "C", "C", "C", "C", "C", "C", "C", "C", "C", "C", "C", "C", "C", "C", "C", "C", "C", "C", "C", "C", "C", "C", "C", "C", "C", "C", "C", "C", "C", "C", "C", "C", "C", "C", "C", "C", "C", "C", "C", "C", "C", "C", "C", "C", "C", "C", "C", "C", "C", "C", "C", "C", "C", "C", "C", "C", "C", "C", "C", "C", "C", "C", "C", "C", "C", "C", "C", "C", "C", "C", "C", "C", "C", "C", "C", "C", "C", "C", "C", "C", "C", "C", "C", "C", "C", "C", "C", "C", "C", "C", "C", "C", "C", "C", "C", "C", "Ti", "Ti", "Ti", "Ti", "Ti", "Ti", "Ti", "C", "C", "C", "C", "C", "C", "C", "Ti", "Ti", "Ti", "Ti", "Ti", "Ti", "Ti", "C", "C", "C", "C", "C", "C", "C", "Ti", "Ti", "Ti", "Ti", "Ti", "Ti", "Ti", "Al", "Al", "Al", "Al", "Al", "Al", "Al", "Ti", "Ti", "Ti", "Ti", "Ti", "Ti", "Ti", "C", "C", "C", "C", "C", "C", "C"], "cartesian_positions_angstrom": [[-6.7, -9.464, -12.5], [-4.198, -7.935, -12.479], [-1.671, -6.412, -12.466], [-1.69, -0.318, -12.475], [-4.185, -1.834, -12.452], [-1.683, -3.364, -12.44], [-4.185, -4.881, -12.435], [-3.377, -9.463, -11.258], [-0.868, -1.788, -11.182], [-3.331, -6.464, -11.149], [-5.881, -7.94, -11.153], [-3.362, -0.32, -11.15], [-5.891, -4.855, -11.132], [-3.337, -3.389, -11.113], [-5.082, -0.231, -10.06], [-5.064, -3.253, -10.042], [-5.045, -6.368, -10.038], [-2.533, -8.039, -10.03], [-5.049, -9.484, -10.016], [-2.522, -4.994, -9.903], [-2.53, -1.885, -9.89], [-6.311, -9.843, -8.208], [-2.506, -0.016, -8.191], [-3.757, -9.84, -8.194], [-6.298, -6.237, -8.181], [-2.516, -3.541, -8.178], [-3.78, -6.226, -8.168], [-3.788, -2.702, -8.163], [-1.252, -2.7, -8.157], [-2.522, -7.065, -8.157], [-5.031, -7.082, -8.12], [-5.033, 0.004, -8.073], [-5.034, -3.54, -8.069], [-6.298, -8.891, -6.952], [-5.035, -8.028, -6.946], [-3.774, -8.892, -6.948], [-2.514, -0.909, -6.939], [-6.287, -5.327, -6.924], [-2.52, -8.015, -6.938], [-2.514, -4.46, -6.93], [-3.779, -5.324, -6.917], [-1.251, -1.773, -6.919], [-3.776, -1.777, -6.921], [-5.033, -4.461, -6.902], [-5.029, -0.908, -6.898], [-2.518, -0.001, -5.673], [-6.293, -9.794, -5.673], [-3.772, -6.235, -5.662], [-5.038, -7.118, -5.675], [-2.516, -7.135, -5.661], [-6.302, -6.232, -5.666], [-3.776, -9.794, -5.67], [-2.512, -3.567, -5.665], [-1.258, -2.675, -5.66], [-3.77, -2.678, -5.661], [-7.552, -10.69, -5.647], [-5.033, -3.567, -5.644], [-6.288, -8.898, -4.41], [-5.035, -8.001, -4.414], [-2.519, -8.018, -4.402], [-3.774, -5.34, -4.401], [-3.782, -8.9, -4.408], [-2.513, -0.891, -4.405], [-2.518, -4.45, -4.405], [-3.77, -1.783, -4.406], [-1.262, -5.34, -4.403], [-1.255, -1.781, -4.406], [-5.036, -4.454, -4.396], [-5.029, -0.893, -4.393], [0.0, 0.0, -3.147], [-1.259, -2.67, -3.147], [-2.518, -7.121, -3.147], [-3.777, -9.792, -3.147], [-2.518, 0.0, -3.147], [-3.777, -2.67, -3.147], [-5.036, -7.121, -3.147], [-6.294, -9.792, -3.147], [-5.036, -3.561, -3.147], [-6.294, -6.231, -3.147], [-2.518, -3.561, -3.147], [-3.777, -6.231, -3.147], [-6.294, -8.902, -1.888], [-5.036, -0.89, -1.888], [-1.259, -5.341, -1.888], [-2.518, -8.011, -1.888], [-3.777, -8.902, -1.888], [-2.518, -0.89, -1.888], [-3.777, -5.341, -1.888], [-5.036, -8.011, -1.888], [-3.777, -1.78, -1.888], [-5.036, -4.451, -1.888], [-1.259, -1.78, -1.888], [-2.518, -4.451, -1.888], [-5.036, -7.121, -0.629], [-6.294, -9.792, -0.629], [-5.036, -3.561, -0.629], [-6.294, -6.231, -0.629], [-2.518, -7.121, -0.629], [-3.777, -9.792, -0.629], [-2.518, -3.561, -0.629], [-3.777, -6.231, -0.629], [-2.518, 0.0, -0.629], [-3.777, -2.67, -0.629], [0.0, 0.0, -0.629], [-1.259, -2.67, -0.629], [-3.777, -5.341, 0.629], [-5.036, -8.011, 0.629], [-3.777, -1.78, 0.629], [-5.036, -4.451, 0.629], [-6.294, -5.341, 0.629], [-2.518, -8.011, 0.629], [-1.259, -1.78, 0.629], [-2.518, -4.451, 0.629], [-3.777, -8.902, 0.629], [-2.518, -0.89, 0.629], [-6.294, -8.902, 0.629], [-5.036, -0.89, 0.629], [-2.518, -3.561, 1.888], [-3.777, -6.231, 1.888], [-2.518, 0.0, 1.888], [-3.777, -2.67, 1.888], [-5.036, -3.561, 1.888], [-6.294, -6.231, 1.888], [0.0, 0.0, 1.888], [-1.259, -2.67, 1.888], [-2.518, -7.121, 1.888], [-3.777, -9.792, 1.888], [-5.036, -7.121, 1.888], [-6.294, -9.792, 1.888], [-1.259, -1.78, 3.147], [-2.518, -4.451, 3.147], [-3.777, -8.902, 3.147], [-2.518, -0.89, 3.147], [-3.777, -1.78, 3.147], [-5.036, -4.451, 3.147], [-6.294, -8.902, 3.147], [-5.036, -0.89, 3.147], [-1.259, -5.341, 3.147], [-2.518, -8.011, 3.147], [-3.777, -5.341, 3.147], [-5.036, -8.011, 3.147], [-6.283, -9.791, 4.393], [-6.295, -6.229, 4.394], [-2.523, -7.119, 4.404], [-3.782, -2.668, 4.408], [-2.513, -10.677, 4.411], [-5.035, -7.12, 4.404], [-3.78, -6.227, 4.409], [-5.043, -3.56, 4.406], [-1.268, -2.673, 4.408], [-2.512, -0.014, 4.427], [-3.778, -9.795, 4.414], [-2.526, -3.564, 4.416], [-6.294, -8.886, 5.641], [-1.262, -5.331, 5.651], [-2.513, -8.013, 5.668], [-5.042, -4.463, 5.664], [-5.038, -8.016, 5.668], [-2.521, -4.47, 5.673], [-3.782, -1.786, 5.686], [-3.785, -5.338, 5.68], [-3.773, -8.885, 5.683], [-5.034, -0.901, 5.687], [-2.524, -0.909, 5.709], [-1.259, -1.772, 5.689], [-6.297, -6.256, 6.816], [-6.292, -9.797, 6.82], [-1.259, -2.71, 6.87], [-3.783, -2.729, 6.907], [-2.512, -7.098, 6.909], [-5.05, -7.094, 6.911], [-5.041, -3.565, 6.917], [-3.776, -6.258, 6.929], [-2.525, -3.557, 6.927], [-2.499, -10.637, 6.937], [-3.766, -9.777, 6.938], [-5.052, -10.632, 6.956], [-3.798, -7.912, 8.636], [-3.791, -4.806, 8.65], [-1.283, -0.315, 8.76], [-3.804, -1.761, 8.778], [-1.28, -3.428, 8.786], [-6.333, -6.544, 8.792], [-6.351, -9.568, 8.81], [-4.607, -6.416, 9.862], [-2.125, -4.947, 9.881], [-4.632, -9.484, 9.896], [-2.116, -1.864, 9.9], [-4.603, -3.342, 9.899], [-2.137, -8.015, 9.929], [-4.649, -0.34, 10.006], [-5.455, -4.921, 11.182], [-2.952, -6.439, 11.187], [-5.455, -7.969, 11.198], [-2.96, -9.485, 11.222], [-2.94, -3.391, 11.213], [-5.468, -1.867, 11.225], [-2.934, -0.339, 11.245], [-6.293, -6.442, 12.517], [-3.778, -4.918, 12.52], [-1.258, -3.399, 12.534], [-6.295, -9.492, 12.54], [-3.782, -7.964, 12.535], [-3.776, -1.869, 12.545], [-1.261, -0.341, 12.56], [-4.602, -6.439, 13.637], [-2.084, -4.923, 13.637], [-4.6, -3.399, 13.646], [-4.604, -9.489, 13.656], [-2.084, -7.963, 13.642], [-2.084, -1.874, 13.658], [-4.6, -0.34, 13.66], [-5.429, -7.956, 15.953], [-2.912, -6.432, 15.953], [-5.431, -4.915, 15.956], [-2.908, -0.343, 15.959], [-2.909, -9.488, 15.954], [-2.912, -3.398, 15.96], [-5.429, -1.874, 15.96], [-4.606, -6.435, 18.266], [-2.089, -4.912, 18.276], [-4.608, -3.396, 18.275], [-4.605, -9.493, 18.253], [-2.09, -7.96, 18.254], [-2.089, -1.871, 18.271], [-4.609, -0.345, 18.256], [-6.297, -6.436, 19.377], [-3.782, -4.917, 19.391], [-1.262, -3.393, 19.394], [-6.301, -9.494, 19.351], [-3.78, -7.966, 19.366], [-3.786, -1.871, 19.376], [-1.263, -0.343, 19.37]]}, "structure_relaxed_in_r2scan": {"lattice_angstrom": [[-5.035, 0.0, 0.0], [-2.518, -10.682, 0.0], [-1.25, -0.059, 33.109]], "species": ["Ti", "Ti", "Ti", "Ti", "Ti", "Ti", "Ti", "C", "C", "C", "C", "C", "C", "C", "Ti", "Ti", "Ti", "Ti", "Ti", "Ti", "Ti", "C", "C", "C", "C", "C", "C", "C", "C", "C", "C", "C", "C", "C", "C", "C", "C", "C", "C", "C", "C", "C", "C", "C", "C", "C", "C", "C", "C", "C", "C", "C", "C", "C", "C", "C", "C", "C", "C", "C", "C", "C", "C", "C", "C", "C", "C", "C", "C", "C", "C", "C", "C", "C", "C", "C", "C", "C", "C", "C", "C", "C", "C", "C", "C", "C", "C", "C", "C", "C", "C", "C", "C", "C", "C", "C", "C", "C", "C", "C", "C", "C", "C", "C", "C", "C", "C", "C", "C", "C", "C", "C", "C", "C", "C", "C", "C", "C", "C", "C", "C", "C", "C", "C", "C", "C", "C", "C", "C", "C", "C", "C", "C", "C", "C", "C", "C", "C", "C", "C", "C", "C", "C", "C", "C", "C", "C", "C", "C", "C", "C", "C", "C", "C", "C", "C", "C", "C", "C", "C", "C", "C", "C", "C", "C", "C", "C", "C", "C", "C", "C", "C", "C", "C", "C", "C", "C", "Ti", "Ti", "Ti", "Ti", "Ti", "Ti", "Ti", "C", "C", "C", "C", "C", "C", "C", "Ti", "Ti", "Ti", "Ti", "Ti", "Ti", "Ti", "C", "C", "C", "C", "C", "C", "C", "Ti", "Ti", "Ti", "Ti", "Ti", "Ti", "Ti", "Al", "Al", "Al", "Al", "Al", "Al", "Al", "Ti", "Ti", "Ti", "Ti", "Ti", "Ti", "Ti", "C", "C", "C", "C", "C", "C", "C"], "cartesian_positions_angstrom": [[-6.762, -9.445, -12.465], [-4.259, -7.916, -12.461], [-1.736, -6.392, -12.466], [-1.751, -0.293, -12.45], [-4.244, -1.811, -12.451], [-1.749, -3.34, -12.458], [-4.253, -4.862, -12.454], [-3.436, -9.449, -11.216], [-0.928, -1.781, -11.191], [-3.402, -6.42, -11.182], [-5.943, -7.914, -11.146], [-3.424, -0.299, -11.142], [-5.952, -4.838, -11.151], [-3.408, -3.365, -11.138], [-5.143, -0.246, -10.053], [-5.134, -3.256, -10.078], [-5.103, -6.341, -10.06], [-2.601, -7.974, -10.031], [-5.097, -9.449, -10.004], [-2.589, -4.943, -9.968], [-2.581, -1.869, -9.934], [-6.324, -9.82, -8.166], [-2.509, 0.018, -8.184], [-3.765, -9.818, -8.155], [-6.327, -6.275, -8.193], [-2.517, -3.5, -8.208], [-3.772, -6.255, -8.182], [-3.797, -2.681, -8.155], [-1.259, -2.679, -8.143], [-2.53, -7.112, -8.115], [-5.033, -7.103, -8.135], [-5.037, 0.029, -8.064], [-5.041, -3.525, -8.091], [-6.307, -8.885, -6.934], [-5.043, -8.023, -6.942], [-3.782, -8.888, -6.928], [-2.527, -0.894, -6.938], [-6.305, -5.331, -6.956], [-2.532, -8.018, -6.916], [-2.525, -4.451, -6.95], [-3.78, -5.326, -6.948], [-1.262, -1.761, -6.929], [-3.787, -1.766, -6.933], [-5.043, -4.468, -6.937], [-5.041, -0.897, -6.903], [-2.52, 0.007, -5.672], [-6.296, -9.794, -5.669], [-3.784, -6.225, -5.673], [-5.042, -7.116, -5.666], [-2.525, -7.116, -5.663], [-6.302, -6.228, -5.676], [-3.782, -9.791, -5.662], [-2.52, -3.56, -5.676], [-1.266, -2.668, -5.667], [-3.777, -2.67, -5.668], [-7.557, -10.68, -5.65], [-5.04, -3.561, -5.663], [-6.302, -8.902, -4.409], [-5.04, -8.016, -4.407], [-2.52, -8.005, -4.407], [-3.779, -5.34, -4.407], [-3.776, -8.898, -4.406], [-2.518, -0.891, -4.412], [-2.519, -4.454, -4.411], [-3.778, -1.78, -4.403], [-1.26, -5.342, -4.409], [-1.26, -1.781, -4.403], [-5.038, -4.451, -4.407], [-5.037, -0.888, -4.4], [0.0, 0.0, -3.147], [-1.259, -2.67, -3.147], [-2.518, -7.121, -3.147], [-3.777, -9.792, -3.147], [-2.518, 0.0, -3.147], [-3.777, -2.67, -3.147], [-5.036, -7.121, -3.147], [-6.294, -9.792, -3.147], [-5.036, -3.561, -3.147], [-6.294, -6.231, -3.147], [-2.518, -3.561, -3.147], [-3.777, -6.231, -3.147], [-6.294, -8.902, -1.888], [-5.036, -0.89, -1.888], [-1.259, -5.341, -1.888], [-2.518, -8.011, -1.888], [-3.777, -8.902, -1.888], [-2.518, -0.89, -1.888], [-3.777, -5.341, -1.888], [-5.036, -8.011, -1.888], [-3.777, -1.78, -1.888], [-5.036, -4.451, -1.888], [-1.259, -1.78, -1.888], [-2.518, -4.451, -1.888], [-5.036, -7.121, -0.629], [-6.294, -9.792, -0.629], [-5.036, -3.561, -0.629], [-6.294, -6.231, -0.629], [-2.518, -7.121, -0.629], [-3.777, -9.792, -0.629], [-2.518, -3.561, -0.629], [-3.777, -6.231, -0.629], [-2.518, 0.0, -0.629], [-3.777, -2.67, -0.629], [0.0, 0.0, -0.629], [-1.259, -2.67, -0.629], [-3.777, -5.341, 0.629], [-5.036, -8.011, 0.629], [-3.777, -1.78, 0.629], [-5.036, -4.451, 0.629], [-6.294, -5.341, 0.629], [-2.518, -8.011, 0.629], [-1.259, -1.78, 0.629], [-2.518, -4.451, 0.629], [-3.777, -8.902, 0.629], [-2.518, -0.89, 0.629], [-6.294, -8.902, 0.629], [-5.036, -0.89, 0.629], [-2.518, -3.561, 1.888], [-3.777, -6.231, 1.888], [-2.518, 0.0, 1.888], [-3.777, -2.67, 1.888], [-5.036, -3.561, 1.888], [-6.294, -6.231, 1.888], [0.0, 0.0, 1.888], [-1.259, -2.67, 1.888], [-2.518, -7.121, 1.888], [-3.777, -9.792, 1.888], [-5.036, -7.121, 1.888], [-6.294, -9.792, 1.888], [-1.259, -1.78, 3.147], [-2.518, -4.451, 3.147], [-3.777, -8.902, 3.147], [-2.518, -0.89, 3.147], [-3.777, -1.78, 3.147], [-5.036, -4.451, 3.147], [-6.294, -8.902, 3.147], [-5.036, -0.89, 3.147], [-1.259, -5.341, 3.147], [-2.518, -8.011, 3.147], [-3.777, -5.341, 3.147], [-5.036, -8.011, 3.147], [-6.29, -9.795, 4.39], [-6.296, -6.228, 4.402], [-2.521, -7.122, 4.409], [-3.784, -2.672, 4.398], [-2.515, -10.682, 4.407], [-5.035, -7.122, 4.411], [-3.778, -6.231, 4.418], [-5.04, -3.564, 4.415], [-1.265, -2.679, 4.406], [-2.512, -0.001, 4.409], [-3.773, -9.798, 4.41], [-2.528, -3.563, 4.416], [-6.295, -8.895, 5.641], [-1.265, -5.323, 5.676], [-2.517, -8.032, 5.67], [-5.037, -4.466, 5.686], [-5.043, -8.025, 5.677], [-2.525, -4.458, 5.696], [-3.788, -1.773, 5.652], [-3.78, -5.336, 5.69], [-3.783, -8.897, 5.677], [-5.036, -0.902, 5.673], [-2.528, -0.904, 5.676], [-1.263, -1.766, 5.68], [-6.298, -6.263, 6.83], [-6.294, -9.818, 6.804], [-1.255, -2.689, 6.871], [-3.789, -2.681, 6.852], [-2.516, -7.11, 6.883], [-5.054, -7.107, 6.896], [-5.03, -3.539, 6.92], [-3.776, -6.288, 6.946], [-2.548, -3.516, 6.934], [-2.504, -10.652, 6.895], [-3.768, -9.81, 6.922], [-5.064, -10.651, 6.908], [-3.834, -7.924, 8.673], [-3.844, -4.85, 8.708], [-1.314, -0.343, 8.744], [-3.852, -1.818, 8.77], [-1.319, -3.452, 8.798], [-6.386, -6.536, 8.818], [-6.395, -9.542, 8.792], [-4.659, -6.427, 9.877], [-2.169, -4.954, 9.891], [-4.675, -9.493, 9.881], [-2.159, -1.878, 9.885], [-4.653, -3.37, 9.92], [-2.181, -8.008, 9.931], [-4.687, -0.341, 9.954], [-5.505, -4.93, 11.194], [-3.001, -6.452, 11.196], [-5.496, -7.981, 11.19], [-3.002, -9.5, 11.188], [-2.987, -3.4, 11.204], [-5.51, -1.877, 11.201], [-2.978, -0.347, 11.203], [-6.344, -6.454, 12.503], [-3.824, -4.925, 12.502], [-1.304, -3.402, 12.506], [-6.344, -9.503, 12.514], [-3.832, -7.976, 12.508], [-3.825, -1.87, 12.513], [-1.313, -0.35, 12.521], [-4.655, -6.448, 13.619], [-2.135, -4.926, 13.618], [-4.649, -3.403, 13.624], [-4.65, -9.5, 13.621], [-2.131, -7.974, 13.62], [-2.134, -1.88, 13.624], [-4.646, -0.348, 13.625], [-5.444, -7.971, 15.922], [-2.926, -6.446, 15.921], [-5.444, -4.925, 15.924], [-2.924, -0.351, 15.924], [-2.923, -9.501, 15.924], [-2.927, -3.407, 15.926], [-5.441, -1.881, 15.925], [-4.648, -6.447, 18.225], [-2.132, -4.924, 18.229], [-4.654, -3.403, 18.229], [-4.645, -9.503, 18.223], [-2.132, -7.971, 18.224], [-2.128, -1.877, 18.227], [-4.649, -0.353, 18.227], [-6.339, -6.449, 19.339], [-3.822, -4.926, 19.348], [-1.307, -3.396, 19.344], [-6.348, -9.501, 19.327], [-3.823, -7.981, 19.336], [-3.83, -1.876, 19.342], [-1.307, -0.348, 19.334]]}}], "notes_on_the_results": {"notes": ["the search could add or remove atoms at the chemical potentials given, as if from a reservoir, and the interface energy includes what that gained; had the two crystals been their only source, with pure elements left over, the same cells would give 3.17 J/m², or less if those elements reacted in turn"]}, "run_times": ["structure search with the learned potential PET-MAD (233 atoms): 1,105 s on 16 vCPUs (Intel Xeon).", "r²SCAN relaxation in our DFT code (233 atoms): 732 s on 16 vCPUs (AMD EPYC).", "r²SCAN single point in our DFT code (233 atoms): 1,545 s on 16 vCPUs (Intel Xeon)."]}